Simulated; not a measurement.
{"formula": "HfPtZn2", "space_group": "F-43m", "property": "relaxed structure and formation energy", "method": {"name": "r²SCAN", "program": "dft", "known_error": "On alloys and other crystals with few anions or none in our tests, it missed measured formation enthalpies by 0.05 eV per atom and volumes by 1.5% on average. Its competing phases and elements may have used any of our builds. Put on one zero, their energies agreed within 0.13 meV per atom in nine of ten, but about one magnetic run in fifty ended in another state."}, "notes": ["A learned potential took the relaxation's first steps, and DFT finished it. No distortion of lower symmetry was looked for, except any that an order of spins or orbitals brings, so the crystal may be unstable against one.", "The values with spin–orbit coupling rest on a further run, with no atom moved. All the others leave it out.", "The hull is built from a list of measured and predicted phases of these elements, in the same method. Most of those were relaxed by a learned potential and then loosely by DFT, which in a few left the potential's cell as it was.", "In our tests the cohesive energies of 22 transition metals missed by 0.4 eV per atom on average, and a compound carries its elements' errors in proportion.", "The states at the Fermi level are averaged over about 0.1 eV.", "A label such as Zn1 counts that element's sites, in the structure's order.", "The formation energy is relative to hcp Hf, fcc Pt and hcp Zn."], "values": {"formation_energy_eV_per_atom": -0.615, "energy_above_hull_meV_per_atom": 79, "cohesive_energy_eV_per_atom": 4.36, "band_gap_eV": 0.0, "states_at_fermi_level_per_eV_per_atom": 0.4, "unenhanced_sommerfeld_coefficient_mJ_per_K2_per_mol_of_atoms": 0.93, "density_g_per_cm3": 13.19, "volume_Å3_per_atom": 15.87, "magnetic_order": "none", "formation_energy_with_spin_orbit_eV_per_atom": -0.609, "band_gap_with_spin_orbit_eV": 0.0, "states_at_fermi_level_with_spin_orbit_per_eV_per_atom": 0.39, "dimensions_of_bonding": 3, "is_polar": false, "nearest_neighbours_Å": {"Hf–Pt": 2.74, "Hf–Zn": 2.74, "Pt–Zn": 2.74}, "neighbours": {"Hf": "4 Pt at 2.74 Å and 10 Zn (4 at 2.74 and 6 at 3.17 Å)", "Pt": "4 Hf at 2.74 Å and 10 Zn (4 at 2.74 and 6 at 3.17 Å)", "Zn1": "4 Pt at 2.74 Å, 4 Zn at 2.74 Å and 6 Hf at 3.17 Å", "Zn2": "4 Hf at 2.74 Å, 4 Zn at 2.74 Å and 6 Pt at 3.17 Å"}, "lowest_mixture_of_other_formulas": [{"formula": "HfPtZn", "space_group": "Cmcm", "share_of_atoms": 0.689, "formation_energy_eV_per_atom": -0.908, "structure_is_by_analogy": true}, {"formula": "Hf5Zn39", "space_group": "C2/m", "share_of_atoms": 0.179, "formation_energy_eV_per_atom": -0.155, "structure_is_by_analogy": true}, {"formula": "Pt2Zn11", "space_group": "I-43m", "share_of_atoms": 0.132, "formation_energy_eV_per_atom": -0.306, "structure_is_by_analogy": true}], "energy_above_that_mixture_meV_per_atom": 79}, "structure": {"cell": {"a": 6.333}, "sites": [["Hf", "4a", 0, 0, 0], ["Pt", "4c", 0.25, 0.25, 0.25], ["Zn", "4b", 0.5, 0.5, 0.5], ["Zn", "4d", 0.75, 0.75, 0.75]], "relaxed_in": "r²SCAN", "before_relaxation": {"source": "a calculated one from the Open Quantum Materials Database", "space_group": "F-43m", "cell": {"a": 6.365}, "sites": [["Hf", "4a", 0, 0, 0], ["Pt", "4c", 0.25, 0.25, 0.25], ["Zn", "4b", 0.5, 0.5, 0.5], ["Zn", "4d", 0.75, 0.75, 0.75]]}}, "notes_on_the_results": {"notes": ["Another structure of this formula, one from OQMD in space group Cmcm, lies 59 meV per atom below the crystal. That structure has a formation energy of −0.674 eV per atom and 16.2 Å³ per atom, and is listed with 8 atoms in its primitive cell. On its own mesh of k-points, that structure's gap is zero in r²SCAN.", "No lower state came from starting with parallel spins."]}, "run_times": {"relaxation_and_ground_state": ["The learned potential PET-MAD, first guess at the structure, which DFT may not use (4 atoms): 10 s on 4 vCPUs (Intel Xeon).", "r²SCAN single point, 4 runs (4 atoms): from 4 s (8×8×8 k-mesh, light settings) to 10 s (5×5×5 k-mesh, spin-polarised) on 4 vCPUs (Intel Xeon), summing to 24 s.", "r²SCAN relaxation, 2 runs (4 atoms, 4 steps): 15 s (9×9×9 k-mesh) and 29 s (15×15×15 k-mesh) on 4 vCPUs (Intel Xeon).", "r²SCAN single point with band energies (4 atoms, 9×9×9 k-mesh, bands at 132 k-points): 15 s on 4 vCPUs (Intel Xeon).", "r²SCAN single point with density of states (4 atoms, 13×13×13 k-mesh): 24 s on 4 vCPUs (Intel Xeon).", "r²SCAN+SOC single point with density of states (4 atoms, 13×13×13 k-mesh): 16 s on 16 vCPUs (Intel Xeon).", "Together these used 12 vCPU-minutes."]}}